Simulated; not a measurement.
{"property": "capture of carriers at a defect's level", "host": "4H-SiC", "formula": "SiC", "space_group": "P6_3mc", "defect": "Cl on a site of C next to a vacancy of C", "symbol": "Cl_C–v_C", "level": "(+1/0)", "lies_on": "the hexagonal site of C and the hexagonal site of C", "series": ["Capture at the levels of Cl_C–v_C in 4H-SiC", "Capture at the (+1/0) level of Cl_C in 4H-SiC, alone and with a neighbouring defect", "Capture at the (+1/0) level of v_C in 4H-SiC, alone and with a neighbouring defect"], "method": "Every value is calculated by DFT, and not measured, in our plane-wave PAW DFT code. Each is under its method's name: the screened hybrid HSE06; DD-r²SCAN, which is r²SCAN with a share of 1/ε∞ = 0.151 of unscreened exact exchange; the middle-range hybrid HISS; or plain r²SCAN, whose gap is too narrow. The cell has 160 sites, on r²SCAN's lattice, with a shifted 2×2×2 k-mesh and smooth cutoffs centred on 390 eV (HSE06, DD-r²SCAN, HISS and r²SCAN). Each charge's start came from a search of many sites, shapes and spins in r²SCAN and HSE06, on an earlier build. HSE06 relaxed those starts. To find two states that a downhill path joins, one charge's structure is then given the other charge and relaxed. Each method relaxed both states at those spins, and followed each along the line through the minima, with closed shells kept unpolarised. Lower electronic states were searched for at both minima's structures, and not at the other points. The points take a looser SCF tolerance than the default, which moved a test's energy by under 0.2 meV. Where the carrier leaves its orbital on the defect, the difference of the two curves is extended as a straight line. Levels have Kumagai and Oba's correction (Phys. Rev. B 89, 195205), and count from that method's own band edges. The ions beyond the cell are added, as a second vibration that a point charge displaces, to the relaxation energies, Huang–Rhys factors, light, barriers and cross-sections. Cross-sections follow Alkauskas, Yan and Van de Walle (Phys. Rev. B 90, 075202), on each method's anharmonic curves. All take HSE06's electron–phonon coupling with the bands within 26 meV of the edge, uncorrected for the cell's charge, and a point charge's Sommerfeld factor at HSE06's harmonic mean mass. That analysis is by our own code. There is no spin–orbit coupling, dispersion term, vibrational entropy or narrowing of the gap by vibrations.", "lab_check": {"result": "This kind missed most of the marks that were set before it was compared with measurements. Only its levels passed. The figures are HSE06's, mostly for Si, Ge and GaN, and no gate oxide or silicon nitride was checked.", "levels": "Passed in HSE06 and DD-r²SCAN, and missed in the other two. 55 of 57 were found, and missed by 0.13 eV on average (10% of the gap), and by up to 0.67. DD-r²SCAN's missed by 0.13, HISS's by 0.18 and r²SCAN's by 0.28. Differences within a host missed by 0.14 eV, which is 90% of their mean size, though those over 0.2 eV had the right sign in 93% of pairs. The only three in oxides (Ga₂O₃ and ZnO) were all about 0.4 eV too shallow (34 to 71% of their depth). HSE06's gaps of GaN and AlN are 8% too narrow, and the other hybrids' 5 to 16% too wide. Oxides' gaps may be further off.", "relaxation_energies": "Missed. 20 were too large by 0.17 eV on average (53% of the measured mean), as an offset and not a factor, and the other hybrids' were larger still. In GaN about 0.07 eV of that comes from how the measured ones are defined. Changes within a host were good to 28%, and those over 0.1 eV had the right sign in 96% of pairs. Ten phonon energies were 37% too low, largely as they leave out the ions beyond the cell.", "light": "Missed. All 16 energies were too low, by 0.45 eV on average (17%; DD-r²SCAN's missed by 12% and HISS's by 11%) and by up to 1.3 in ZnO, though changes over 0.2 eV within a host all had the right sign. Ten widths in GaN were within 11% on average, but their order was unreliable.", "cross_sections": "Missed badly. 30 of 44 got a value. The 16 that release under three times their relaxation energy were off by a median factor of 10, and by up to 10⁵. The other 14 were off by a median factor of about 6,000, and by up to 10¹⁰ or more, nearly all too low, as were all 7 at attractive centres.", "barriers": "Missed. The cross-sections' own had a value for only 11, which missed by 0.02 eV on average, or as much as their size. Of the 16 classical barriers on the curves, 8 were under 0.1 eV, and the rest were 0.12 to 2.3 eV. So a high barrier or a small cross-section here doesn't show that the real capture is slow."}, "known_error": "A random sample, of 69 levels of 25 defects, was repeated in HSE06 in a cell about twice as large, at one k-point. In gaps over 2 eV the levels moved by 0.3% of the gap on average, the relaxation energies by 1.5% of their mean and the barriers by 5% of theirs. In narrower gaps those were 1.3%, 7% and 27%, the last mostly in a few cases. Cross-sections typically moved under twofold, but at worst by over 10⁵ (in Ge). By the later, fuller set of those repeats, about one in nine distances between the minima, and one in seven Huang–Rhys factors, moved by 10% or more. Searching 26 crossings in all coordinates changed their barriers by about 20% of their mean, and lowered 5 by over 0.1 eV. In a small cell, VASP's HSE06 repeated 172 sums of the two relaxation energies to 0.3% of their mean in the wider gaps, and to 0.5% in the narrower. In one more it ended in another electronic state, and was 55% higher. A barrier that rests on an extended curve is rough. Searching 61 defects again, with three times the random moves, found a lower state at 7 of their 183 stable charges (4%).", "definitions": "Q is the mass-weighted distance along the straight line from the higher charge's minimum (x = 0) to the lower's (x = 1). A charge's relaxation energy is its energy at the other's structure above its own minimum. Its phonon energy is from the cell's curvature along Q about that minimum, and its Huang–Rhys factor counts the phonons in its relaxation. A barrier on the curves is the least classical energy at which the two states meet, with the carrier at its band's edge. Tunnelling or a crossing off the line can make a real activation energy far lower, and a repulsive centre's field adds to it. Marcus's is (released − λ)²/4λ, for the mean relaxation energy λ, where the two are within twofold. A capture is inverted if it releases more than the final charge's relaxation energy. Light's energies are vertical ones, between the level and that band's edge. They're given where they lie in the gap and both charges keep the carrier on the defect, and don't show that it glows. A width is at half height, for a Gaussian. It takes one vibration along the line for all those in the cell, and so is narrower than they would give wherever soft and stiff ones both take part. A cross-section is for direct capture by many phonons alone, into one final structure, and is the coefficient over √(3kT/m), with the density-of-states mass. It leaves out capture through excited or hydrogen-like states, other vibrations, Auger capture and light, so a real one can be far larger. The carrier is taken to be in its band, though many oxides trap holes by themselves. A host's atom between the sites, with an empty site beside it, has sometimes just swung aside by about 1 Å, with its bonds whole. A small v is a vacancy.", "notes_with_values_in_HSE06_unless_they_name_another_method": ["Some of these results are doubtful; see the notes after them."], "band_gap_eV": {"HSE06": 3.14, "DD-r²SCAN": 3.5, "HISS": 3.68, "r²SCAN": 2.61}, "level_above_valence_band_eV": {"HSE06": 2.55, "DD-r²SCAN": 2.65, "HISS": 2.94, "r²SCAN": 2.07}, "distance_between_the_minima_u½Å": {"HSE06": 1.45, "DD-r²SCAN": 1.52, "HISS": 1.53, "r²SCAN": 1.45}, "longest_move_of_an_atom_Å": {"HSE06": 0.25, "DD-r²SCAN": 0.26, "HISS": 0.27, "r²SCAN": 0.25}, "part_of_each_relaxation_energy_from_ions_beyond_the_cell_eV": 0.09, "states": [{"charge": 1, "net_spin_μB": 0, "structure_in_HSE06": "One Cl lies on a 4-fold site of C, with 4 Si at 2.23 to 2.58 Å.", "relaxation_energy_eV": {"HSE06": 0.7, "DD-r²SCAN": 0.78, "HISS": 0.82, "r²SCAN": 0.7}, "phonon_energy_meV": {"HSE06": 52, "DD-r²SCAN": 53, "HISS": 54, "r²SCAN": 52}, "Huang_Rhys_factor": {"HSE06": 13.0, "DD-r²SCAN": 14.0, "HISS": 14.0, "r²SCAN": 13.0}}, {"charge": 0, "net_spin_μB": 1, "structure_in_HSE06": "One Cl lies on a 4-fold site of C, with 4 Si at 2.20 to 2.58 Å. Of the host's other atoms, these have drawn together: Si–Si from 3.08 to 2.46 Å, Si–Si from 3.08 to 2.41 Å and Si–Si from 3.08 to 2.26 Å.", "relaxation_energy_eV": {"HSE06": 0.44, "DD-r²SCAN": 0.57, "HISS": 0.58, "r²SCAN": 0.45}, "phonon_energy_meV": {"HSE06": 47, "DD-r²SCAN": 49, "HISS": 50, "r²SCAN": 46}, "Huang_Rhys_factor": {"HSE06": 8.4, "DD-r²SCAN": 11.0, "HISS": 11.0, "r²SCAN": 8.5}}], "electron_capture": {"reaction": "Cl_C–v_C(+1) + e⁻ → Cl_C–v_C(0)", "centre": "attractive", "energy_released_eV": {"HSE06": 0.59, "DD-r²SCAN": 0.85, "HISS": 0.74, "r²SCAN": 0.54}, "barrier_rests_on_an_extended_curve_in": "HSE06, DD-r²SCAN, HISS and r²SCAN", "barrier_on_the_curves_eV": {"HSE06": 0.03, "DD-r²SCAN": 0.03, "HISS": 0.01, "r²SCAN": 0.0}, "Marcus's_barrier_eV": {"HSE06": 0.0, "DD-r²SCAN": 0.01, "HISS": 0.0, "r²SCAN": 0.0}, "emitted_light_eV": {"HSE06": 0.15, "DD-r²SCAN": 0.28, "HISS": 0.16, "r²SCAN": 0.09}, "absorbed_light_that_frees_the_carrier_eV": {"HSE06": 1.3, "DD-r²SCAN": 1.63, "HISS": 1.56, "r²SCAN": 1.24}, "doubts_on_the_cross_section": "A value over 1.2e-13 cm² passes what s-wave scattering allows at 300 K, so it only shows that the capture is very fast.", "direct_multiphonon_cross_section_at_300_K_cm²": {"HSE06": 1.1e-13, "DD-r²SCAN": 9.3e-14, "HISS": 1.5e-13, "r²SCAN": 1.7e-13}, "its_range_among_the_hybrids_in_decades": 0.2, "in_HSE06": {"coupling_eV_per_u½Å": 0.067, "coupling_taken_at": "Cl_C–v_C(0)", "Sommerfeld_factor_at_300_K": 9.5, "coefficient_at_300_K_cm³_per_s": 2.2e-06, "cross_section_cm²": {"150 K": 2.2e-13, "450 K": 8.1e-14}, "its_activation_energy_near_300_K_eV": -0.02}}, "hole_capture": {"reaction": "Cl_C–v_C(0) + h⁺ → Cl_C–v_C(+1)", "centre": "neutral", "energy_released_eV": {"HSE06": 2.55, "DD-r²SCAN": 2.65, "HISS": 2.94, "r²SCAN": 2.07}, "barrier_rests_on_an_extended_curve_in": "HSE06, DD-r²SCAN, HISS and r²SCAN", "barrier_on_the_curves_eV": {"DD-r²SCAN": "1.4 to 2.3, by where the extension begins", "r²SCAN": "0.8 to 1.4, by where the extension begins"}, "Marcus's_barrier_eV": {"HSE06": 1.7, "DD-r²SCAN": 1.43, "HISS": 1.79, "r²SCAN": 0.96}, "emitted_light_eV": {"HSE06": 1.85, "DD-r²SCAN": 1.87, "HISS": 2.12, "r²SCAN": 1.36}, "its_width_at_0_K_eV": {"HSE06": 0.48, "DD-r²SCAN": 0.49, "HISS": 0.5, "r²SCAN": 0.47}, "absorbed_light_that_frees_the_carrier_eV": {"HSE06": 2.99, "DD-r²SCAN": 3.23, "HISS": 3.52, "r²SCAN": 2.52}, "doubts_on_the_cross_section": "In HSE06 the capture releases over three times its relaxation energy, where one vibration gives far too little, and other routes usually take over.", "direct_multiphonon_cross_section_at_300_K_cm²": {"HSE06": "under 1e-24", "HISS": "under 1e-24"}, "in_HSE06": {"coupling_eV_per_u½Å": 0.01, "coupling_taken_at": "Cl_C–v_C(+1)", "Sommerfeld_factor_at_300_K": 1.0}}, "agreement_between_methods": {"the_level_lies": {"in the gap's upper half": "HSE06, DD-r²SCAN, HISS and r²SCAN"}, "the_lower_barrier_on_the_curves_is": {"the electron's": "HSE06 and HISS"}, "the_electron's_capture_is": {"inverted": "HSE06, DD-r²SCAN, HISS and r²SCAN"}, "the_hole's_capture_is": {"inverted": "HSE06, DD-r²SCAN, HISS and r²SCAN"}, "range_of_λ_among_the_hybrids_as_percent_of_its_mean": 19}, "atoms_in_HSE06": {"orbital_that_takes_the_carrier": "By Löwdin's projections at x = 0.5 and one k-point, which can make like atoms differ, it has 31% on Si1 (mostly p), and 18% on the half of the atoms that is furthest from the defect.", "bonds_and_near_distances_that_change_most_Å_from_+1_to_0": ["Si1–Cl1 2.227 → 2.481", "Si4–Si1 2.846 → 2.619", "Si6–Si1 2.852 → 2.634", "Si5–Si1 2.860 → 2.645", "Si3–Cl1 2.258 → 2.208", "Si2–Cl1 2.245 → 2.203"], "columns": "atom | place at x = 0, in Å from the defect's middle | move to x = 1, in Å | moments at x = 0 and 1, in μB", "nearest_atoms": ["Cl1 | 0.00 0.00 0.00 | 0.00 -0.01 -0.01 | 0.00 0.02", "Si1 | -1.81 -1.06 0.74 | -0.21 -0.11 0.09 | 0.00 0.26", "Si2 | 1.82 -1.07 0.76 | -0.03 0.02 -0.02 | 0.00 0.01", "Si3 | -0.01 0.00 -2.26 | 0.01 0.00 0.05 | 0.00 0.00", "C1 | -1.53 -0.88 2.54 | 0.02 0.01 0.04 | 0.00 0.04", "Si4 | -3.09 -1.77 3.19 | 0.01 0.00 -0.03 | 0.00 0.07", "Si5 | -4.67 -0.89 0.64 | 0.02 -0.01 0.01 | 0.00 0.06", "Si6 | -3.12 -3.59 0.64 | 0.01 0.03 0.01 | 0.00 0.07"]}, "curves_in_HSE06": {"columns": "x | Q in u½Å | the cell's energy in eV above its own minimum, of Cl_C–v_C(+1) | of Cl_C–v_C(0). Brackets mark a point that the curve leaves out, as one charge's electrons are changing their state there or before it, and a dash one that wasn't obtained.", "points": ["-1.67 | -2.42 | 2.651 | –", "-1.29 | -1.87 | 1.440 | –", "-0.89 | -1.30 | 0.632 | –", "-0.46 | -0.67 | 0.158 | (0.569)", "0.00 | 0.00 | 0.000 | 0.355", "0.25 | 0.36 | 0.041 | 0.235", "0.50 | 0.73 | 0.160 | 0.117", "0.75 | 1.09 | 0.352 | 0.032", "1.00 | 1.45 | 0.615 | 0.000", "1.53 | 2.23 | 1.412 | 0.177", "1.97 | 2.86 | (2.267) | 0.626", "2.41 | 3.50 | (3.269) | 1.418", "2.86 | 4.15 | – | 2.612"]}, "host_crystal": {"primitive_cell_Å": ["3.0779 0.0000 0.0000", "-1.5390 2.6655 0.0000", "0.0000 0.0000 10.0772"], "supercell_matrix": [[0, 4, 0], [2, -1, -1], [-5, -2, 0]], "nearest_image_Å": 12.3, "means_over_directions_in_r²SCAN": {"optical_permittivity": 6.64, "static_permittivity": 10.0, "mean_longitudinal_optical_phonon_meV": 121}, "masses_of_one_band_and_valley_in_HSE06": {"electron": {"density_of_states": 0.35, "harmonic_mean": 0.34}, "hole": {"density_of_states": 1.6, "harmonic_mean": 0.68}}}, "notes_on_the_results": {"notes_with_values_in_HSE06_unless_they_name_another_method": ["In DD-r²SCAN and r²SCAN the range of the hole's barrier includes an extension from a point at which two orbitals seem to mix, which tends to be too high.", "In DD-r²SCAN, HISS and r²SCAN the carrier changes its orbital on the defect between the minima. The curves keep to one orbital, so barriers beyond that change are less sure."]}, "run_times": ["HSE06 relaxation and search for lower electronic states in our DFT code, 3 runs (159 atoms): 20 to 29 s each on one H200.", "HSE06 in our DFT code: both charges' relaxations, the points of both curves, and the searches for lower electronic states (159 atoms): 156 s on one H200.", "HSE06 relaxation of the perfect supercell, and band edges in the primitive cell, in our DFT code (160 atoms): 12 s on one H200.", "HSE06 electron–phonon couplings with the band edges in our DFT code (159 atoms): 102 s on one H200.", "DD-r²SCAN in our DFT code: both charges' relaxations, the points of both curves, and the searches for lower electronic states (159 atoms): 162 s on one H200.", "DD-r²SCAN relaxation of the perfect supercell, and band edges in the primitive cell, in our DFT code (160 atoms): 15 s on one H100.", "HISS in our DFT code: both charges' relaxations, the points of both curves, and the searches for lower electronic states (159 atoms): 212 s on one H200.", "HISS relaxation of the perfect supercell, and band edges in the primitive cell, in our DFT code (160 atoms): 33 s on one H200.", "r²SCAN in our DFT code: both charges' relaxations, the points of both curves, and the searches for lower electronic states (159 atoms): 407 s on 32 vCPUs (AMD EPYC).", "r²SCAN relaxation of the perfect supercell, and band edges in the primitive cell, in our DFT code (160 atoms): 17 s on 32 vCPUs (AMD EPYC)."]}